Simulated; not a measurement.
{"formula": "HgCl2", "space_group": "Pnma", "property": "relaxed structure and ground state", "method": {"name": "optB86b-vdW", "program": "VASP 6.6.1", "in_general": "The crystal is relaxed with density functional theory in VASP, a plane-wave PAW code, using optB86b-vdW, a nonlocal van der Waals functional, with spin. DFT starts from a learned potential's guess (PET-MAD or PET-OMat) where that lies near the starting structure, and from the starting structure too where the guess goes far. A few collinear magnetic orders are tried wherever a moment survives, and the relaxation keeps the starting symmetry unless such an order lowers it. All this is at 0 K, for perfectly ordered crystals, without zero-point energy, spin–orbit coupling or a Hubbard U. VASP gives the energies, forces and stresses, and our own optimiser moves the atoms and the cell, with the stress corrected for the finite cutoff."}, "values": {"volume_Å3_per_atom": 27.15, "density_g_per_cm3": 5.53, "formation_energy_eV_per_atom": -0.763, "band_gap_eV": 2.69, "least_direct_gap_eV": 2.69, "magnetic_order": "none"}, "structure": {"cell": {"a": 12.639, "b": 5.998, "c": 4.298}, "sites": [["Hg", "4c", 0.126, 0.25, 0.0361], ["Cl", "4c", 0.2705, 0.25, 0.3673], ["Cl", "4c", 0.4825, 0.25, 0.7982]], "relaxed_in": "optB86b-vdW", "starting_structure": "a measured one from the Crystallography Open Database", "before_relaxation": {"space_group": "Pnma", "cell": {"a": 12.735, "b": 5.963, "c": 4.325}, "sites": [["Hg", "4c", 0.126, 0.25, 0.05], ["Cl", "4c", 0.255, 0.25, 0.406], ["Cl", "4c", 0.496, 0.25, 0.806]]}}, "measured": ["Measured at an unlisted temperature: a = 12.735 Å, b = 5.963 Å and c = 4.325 Å (Wyckoff, Crystal Structures, volume 1, 1963; COD 9009212). The relaxed volume is 0.8% smaller. In the measured cell, the relaxed fractional coordinates put every atom within 0.26 Å of its measured place."], "notes_on_the_results": {"notes": ["Relaxed HgCl₂: space group Pnma, 12 atoms in the primitive cell, 27.15 Å³ per atom, 5.53 g/cm³", "Neighbours: Hg has 2 Cl at 2.31 and 2.32 Å (180° apart) [4 more Cl at 3.35 to 3.41 Å]. Cl1 has 1 Hg at 2.32 Å. Cl2 has 1 Hg at 2.31 Å.", "The strongest bonds, judged by their lengths, form separate HgCl₂ groups, and the shortest contact between those is Cl–Cl at 3.26 Å.", "DFT ends in this structure both from the starting structure and from a learned potential's guess.", "Formation energy: −0.763 eV per atom, from β-Hg (space group I4/mmm; optB86b-vdW puts this form 20 meV per atom lower than α-Hg) and Cl₂ molecules.", "Magnetism: no moments survive from a start with parallel spins.", "Band gap (optB86b-vdW): 2.69 eV, direct, at Γ."]}, "run_times": {"this_calculation": ["VASP, optB86b-vdW single point, 2 runs (12 atoms, spin-polarised, light settings): 60 s (12 k-points) and 68 s (18 k-points) on 16 vCPUs (Intel Xeon).", "The learned potential PET-OMat, finite-difference Hessian to precondition DFT's relaxation, 3 runs (12 atoms): 10 to 12 s each on 4 vCPUs (Intel Xeon), summing to 33 s.", "VASP, optB86b-vdW relaxation, 3 runs (12 atoms): from 3.4 min (12 k-points, 5 steps) to 7.4 min (64 k-points, 3 steps) on 16 vCPUs, summing to 15 min.", "VASP, optB86b-vdW single point with band energies (12 atoms, 36 k-points, bands at 76 k-points): 3.1 min on 16 vCPUs (AMD EPYC).", "Together these used 5.5 vCPU-hours."]}}